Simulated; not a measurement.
{"formula": "Nb2IrGa3", "space_group": "P6_3/mmc", "property": "relaxed structure and formation energy", "method": {"name": "r²SCAN", "program": "dft", "known_error": "On alloys and other crystals with few anions or none in our tests, it missed measured formation enthalpies by 0.05 eV per atom and volumes by 1.5% on average. Its competing phases and elements may have used any of our builds. Put on one zero, their energies agreed within 0.13 meV per atom in nine of ten, but about one magnetic run in fifty ended in another state."}, "notes": ["A learned potential took the relaxation's first steps, and DFT finished it. No distortion of lower symmetry was looked for, except any that an order of spins or orbitals brings, so the crystal may be unstable against one.", "The values with spin–orbit coupling rest on a further run, with no atom moved. All the others leave it out.", "The hull is built from a list of measured and predicted phases of these elements, in the same method. Most of those were relaxed by a learned potential and then loosely by DFT, which in a few left the potential's cell as it was.", "In our tests the cohesive energies of 22 transition metals missed by 0.4 eV per atom on average, and a compound carries its elements' errors in proportion.", "The states at the Fermi level are averaged over about 0.1 eV.", "The formation energy is relative to bcc Nb, fcc Ir and α-Ga.", "Our list of phases has no other structure of this formula, so none was compared."], "values": {"formation_energy_eV_per_atom": -0.513, "energy_above_hull_meV_per_atom": 0, "cohesive_energy_eV_per_atom": 5.26, "band_gap_eV": 0.0, "states_at_fermi_level_per_eV_per_atom": 0.4, "unenhanced_sommerfeld_coefficient_mJ_per_K2_per_mol_of_atoms": 0.94, "density_g_per_cm3": 10.61, "volume_Å3_per_atom": 15.32, "magnetic_order": "none", "formation_energy_with_spin_orbit_eV_per_atom": -0.51, "band_gap_with_spin_orbit_eV": 0.0, "states_at_fermi_level_with_spin_orbit_per_eV_per_atom": 0.39, "dimensions_of_bonding": 3, "is_polar": false, "nearest_neighbours_Å": {"Ga–Ga": 2.49, "Ir–Ga": 2.52, "Nb–Nb": 2.82}, "neighbours": {"Nb": "4 Nb (1 at 2.82 and 3 at 3.20 Å), 9 Ga (6 at 2.94 and 3 at 2.97 Å) and 3 Ir at 3.03 Å", "Ir": "6 Ga at 2.52 Å and 6 Nb at 3.03 Å [icosahedron]", "Ga": "4 Ga (2 at 2.49 and 2 at 2.65 Å), 2 Ir at 2.52 Å and 6 Nb (4 at 2.94 and 2 at 2.97 Å) [icosahedron]"}, "lowest_mixture_of_other_formulas": [{"formula": "NbGa2", "space_group": "Pnma", "share_of_atoms": 0.5, "formation_energy_eV_per_atom": -0.378, "structure_is_by_analogy": true}, {"formula": "NbIrGa", "space_group": "P-62m", "share_of_atoms": 0.5, "formation_energy_eV_per_atom": -0.635, "structure_is_from": "OQMD"}], "energy_above_that_mixture_meV_per_atom": -6}, "structure": {"cell": {"a": 5.148, "c": 8.013}, "sites": [["Nb", "4f", "1/3", "2/3", 0.0737], ["Ir", "2a", 0, 0, 0], ["Ga", "6h", 0.8282, 0.6564, 0.25]], "relaxed_in": "r²SCAN", "before_relaxation": {"source": "a calculated one from the Alexandria database", "space_group": "P6_3/mmc", "cell": {"a": 5.199, "c": 8.05}, "sites": [["Nb", "4f", "1/3", "2/3", 0.0741], ["Ir", "2a", 0, 0, 0], ["Ga", "6h", 0.8281, 0.6562, 0.25]]}}, "notes_on_the_results": {"notes": ["The relaxed crystal is itself among the listed phases, one built by analogy with a form of Nb₂IrAl₃.", "No lower state came from starting with parallel or opposed spins."]}, "run_times": {"relaxation_and_ground_state": ["The learned potential PET-MAD, first guess at the structure, which DFT may not use (12 atoms): 17 s on 4 vCPUs (AMD EPYC).", "r²SCAN single point, 9 runs (12 atoms): from 9 s (245 k-points, light settings) to 21 s (600 k-points) on 4 vCPUs (AMD EPYC), summing to 2.1 min.", "r²SCAN single point, 3 runs (24 atoms, spin-polarised, light settings): from 20 s (147 k-points) to 22 s (120 k-points) on 16 vCPUs (AMD EPYC), summing to 63 s.", "r²SCAN relaxation (12 atoms, 245 k-points, 5 steps): 8 s on 16 vCPUs (AMD EPYC).", "r²SCAN single point with band energies (12 atoms, 320 k-points, bands at 125 k-points): 10 s on 16 vCPUs (AMD EPYC).", "r²SCAN single point with density of states (12 atoms, 144 k-points, 1,152-point k-mesh for the density of states): 21 s on 4 vCPUs (AMD EPYC).", "r²SCAN+SOC single point with density of states (12 atoms, 144 k-points, 1,152-point k-mesh for the density of states): 25 s on 16 vCPUs (AMD EPYC).", "Together these used 39 vCPU-minutes."]}}